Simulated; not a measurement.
{"property": "capture of carriers at a defect's level", "host": "α-Al₂O₃", "formula": "Al2O3", "space_group": "R-3c", "defect": "N on a site of O next to N on a site of O", "symbol": "N_O–N_O", "level": "(+2/+1)", "series": ["Capture at the levels of N_O–N_O in α-Al₂O₃", "Capture at the (+2/+1) level of N_O in α-Al₂O₃, alone and with a neighbouring defect"], "method": "Every value is calculated by DFT, and not measured, in our plane-wave PAW DFT code. Each is under its method's name: the screened hybrid HSE06; DD-r²SCAN, which is r²SCAN with a share of 1/ε∞ = 0.322 of unscreened exact exchange; the middle-range hybrid HISS; or plain r²SCAN, whose gap is too narrow. The cell has 190 sites, on r²SCAN's lattice, with one mean-value k-point and smooth cutoffs centred on 510 eV (HSE06 and HISS) and 540 eV (DD-r²SCAN and r²SCAN). Each charge's start came from a search of many sites, shapes and spins in r²SCAN and HSE06, on an earlier build. HSE06 relaxed those starts. To find two states that a downhill path joins, one charge's structure is then given the other charge and relaxed. Each method relaxed both states at those spins, and followed each along the line through the minima, with closed shells kept unpolarised. Lower electronic states were searched for at both minima's structures, and not at the other points. The points take a looser SCF tolerance than the default, which moved a test's energy by under 0.2 meV. Where the carrier leaves its orbital on the defect, the difference of the two curves is extended as a straight line. Levels have Kumagai and Oba's correction (Phys. Rev. B 89, 195205), and count from that method's own band edges. The ions beyond the cell are added, as a second vibration that a point charge displaces, to the relaxation energies, Huang–Rhys factors, light, barriers and cross-sections. Cross-sections follow Alkauskas, Yan and Van de Walle (Phys. Rev. B 90, 075202), on each method's anharmonic curves. All take HSE06's electron–phonon coupling with the bands within 26 meV of the edge, uncorrected for the cell's charge, and a point charge's Sommerfeld factor at HSE06's harmonic mean mass. That analysis is by our own code. There is no spin–orbit coupling, dispersion term, vibrational entropy or narrowing of the gap by vibrations.", "lab_check": {"result": "This kind missed most of the marks that were set before it was compared with measurements. Only its levels passed. The figures are HSE06's, mostly for Si, Ge and GaN, and no gate oxide or silicon nitride was checked.", "levels": "Passed in HSE06 and DD-r²SCAN, and missed in the other two. 55 of 57 were found, and missed by 0.13 eV on average (10% of the gap), and by up to 0.67. DD-r²SCAN's missed by 0.13, HISS's by 0.18 and r²SCAN's by 0.28. Differences within a host missed by 0.14 eV, which is 90% of their mean size, though those over 0.2 eV had the right sign in 93% of pairs. The only three in oxides (Ga₂O₃ and ZnO) were all about 0.4 eV too shallow (34 to 71% of their depth). HSE06's gaps of GaN and AlN are 8% too narrow, and the other hybrids' 5 to 16% too wide. Oxides' gaps may be further off.", "relaxation_energies": "Missed. 20 were too large by 0.17 eV on average (53% of the measured mean), as an offset and not a factor, and the other hybrids' were larger still. In GaN about 0.07 eV of that comes from how the measured ones are defined. Changes within a host were good to 28%, and those over 0.1 eV had the right sign in 96% of pairs. Ten phonon energies were 37% too low, largely as they leave out the ions beyond the cell.", "light": "Missed. All 16 energies were too low, by 0.45 eV on average (17%; DD-r²SCAN's missed by 12% and HISS's by 11%) and by up to 1.3 in ZnO, though changes over 0.2 eV within a host all had the right sign. Ten widths in GaN were within 11% on average, but their order was unreliable.", "cross_sections": "Missed badly. 30 of 44 got a value. The 16 that release under three times their relaxation energy were off by a median factor of 10, and by up to 10⁵. The other 14 were off by a median factor of about 6,000, and by up to 10¹⁰ or more, nearly all too low, as were all 7 at attractive centres.", "barriers": "Missed. The cross-sections' own had a value for only 11, which missed by 0.02 eV on average, or as much as their size. Of the 16 classical barriers on the curves, 8 were under 0.1 eV, and the rest were 0.12 to 2.3 eV. So a high barrier or a small cross-section here doesn't show that the real capture is slow."}, "known_error": "A random sample, of 69 levels of 25 defects, was repeated in HSE06 in a cell about twice as large, at one k-point. In gaps over 2 eV the levels moved by 0.3% of the gap on average, the relaxation energies by 1.5% of their mean and the barriers by 5% of theirs. In narrower gaps those were 1.3%, 7% and 27%, the last mostly in a few cases. Cross-sections typically moved under twofold, but at worst by over 10⁵ (in Ge). By the later, fuller set of those repeats, about one in nine distances between the minima, and one in seven Huang–Rhys factors, moved by 10% or more. Searching 26 crossings in all coordinates changed their barriers by about 20% of their mean, and lowered 5 by over 0.1 eV. In a small cell, VASP's HSE06 repeated 172 sums of the two relaxation energies to 0.3% of their mean in the wider gaps, and to 0.5% in the narrower. In one more it ended in another electronic state, and was 55% higher. A barrier that rests on an extended curve is rough. Searching 61 defects again, with three times the random moves, found a lower state at 7 of their 183 stable charges (4%).", "definitions": "Q is the mass-weighted distance along the straight line from the higher charge's minimum (x = 0) to the lower's (x = 1). A charge's relaxation energy is its energy at the other's structure above its own minimum. Its phonon energy is from the cell's curvature along Q about that minimum, and its Huang–Rhys factor counts the phonons in its relaxation. A barrier on the curves is the least classical energy at which the two states meet, with the carrier at its band's edge. Tunnelling or a crossing off the line can make a real activation energy far lower, and a repulsive centre's field adds to it. Marcus's is (released − λ)²/4λ, for the mean relaxation energy λ, where the two are within twofold. A capture is inverted if it releases more than the final charge's relaxation energy. Light's energies are vertical ones, between the level and that band's edge. They're given where they lie in the gap and both charges keep the carrier on the defect, and don't show that it glows. A width is at half height, for a Gaussian. It takes one vibration along the line for all those in the cell, and so is narrower than they would give wherever soft and stiff ones both take part. A cross-section is for direct capture by many phonons alone, into one final structure, and is the coefficient over √(3kT/m), with the density-of-states mass. It leaves out capture through excited or hydrogen-like states, other vibrations, Auger capture and light, so a real one can be far larger. The carrier is taken to be in its band, though many oxides trap holes by themselves. A host's atom between the sites, with an empty site beside it, has sometimes just swung aside by about 1 Å, with its bonds whole. A small v is a vacancy.", "band_gap_eV": {"HSE06": 8.11, "DD-r²SCAN": 10.15, "HISS": 9.45, "r²SCAN": 7.15}, "level_above_valence_band_eV": {"HSE06": 2.11, "DD-r²SCAN": 3.21, "HISS": 2.73, "r²SCAN": 1.33}, "distance_between_the_minima_u½Å": {"HSE06": 1.57, "DD-r²SCAN": 1.67, "HISS": 1.64, "r²SCAN": 1.55}, "longest_move_of_an_atom_Å": {"HSE06": 0.16, "DD-r²SCAN": 0.18, "HISS": 0.17, "r²SCAN": 0.16}, "part_of_each_relaxation_energy_from_ions_beyond_the_cell_eV": 0.39, "states": [{"charge": 2, "net_spin_μB": 2, "structure_in_HSE06": "One N lies 0.90 Å from a 4-fold site of O, with 1 N at 1.28 Å, 3 Al at 1.94 to 2.25 Å and 3 O at 2.47 to 2.51 Å. One N lies 0.66 Å from a 4-fold site of O, with 1 N at 1.28 Å, 3 Al at 2.01 to 2.12 Å and 4 O at 2.48 to 2.59 Å. Those two atoms are 1.28 Å apart.", "relaxation_energy_eV": {"HSE06": 1.61, "DD-r²SCAN": 1.78, "HISS": 1.77, "r²SCAN": 1.47}, "phonon_energy_meV": {"HSE06": 68, "DD-r²SCAN": 68, "HISS": 68, "r²SCAN": 67}, "Huang_Rhys_factor": {"HSE06": 22.0, "DD-r²SCAN": 24.0, "HISS": 24.0, "r²SCAN": 20.0}}, {"charge": 1, "net_spin_μB": 1, "structure_in_HSE06": "One N lies 0.78 Å from a 4-fold site of O, with 1 N at 1.42 Å and 3 Al at 1.86 to 2.01 Å. One N lies 0.62 Å from a 4-fold site of O, with 1 N at 1.42 Å, 3 Al at 1.93 to 2.05 Å and 1 O at 2.50 Å. Those two atoms are 1.42 Å apart.", "relaxation_energy_eV": {"HSE06": 1.65, "DD-r²SCAN": 1.77, "HISS": 1.77, "r²SCAN": 1.6}, "phonon_energy_meV": {"HSE06": 65, "DD-r²SCAN": 64, "HISS": 65, "r²SCAN": 64}, "Huang_Rhys_factor": {"HSE06": 23.0, "DD-r²SCAN": 25.0, "HISS": 25.0, "r²SCAN": 23.0}}], "electron_capture": {"reaction": "N_O–N_O(+2) + e⁻ → N_O–N_O(+1)", "centre": "attractive", "energy_released_eV": {"HSE06": 6.0, "DD-r²SCAN": 6.93, "HISS": 6.71, "r²SCAN": 5.82}, "barrier_rests_on_an_extended_curve_in": "HSE06, DD-r²SCAN, HISS and r²SCAN", "barrier_on_the_curves_eV": {"HSE06": "over 2.5", "DD-r²SCAN": "over 2.5", "HISS": "over 2.5", "r²SCAN": "over 2.5"}, "Marcus's_barrier_eV": {"HSE06": "over 2.5", "DD-r²SCAN": "over 2.5", "HISS": "over 2.5", "r²SCAN": "over 2.5"}, "emitted_light_eV": {"HSE06": 4.35, "DD-r²SCAN": 5.16, "HISS": 4.94, "r²SCAN": 4.21}, "its_width_at_0_K_eV": {"HSE06": 0.83, "DD-r²SCAN": 0.85, "HISS": 0.85, "r²SCAN": 0.82}, "absorbed_light_that_frees_the_carrier_eV": {"HSE06": 7.61, "DD-r²SCAN": 8.71, "HISS": 8.48}, "doubts_on_the_cross_section": "In HSE06 the capture releases over three times its relaxation energy, where one vibration gives far too little, and other routes usually take over. An attractive centre often captures much faster through its hydrogen-like states.", "direct_multiphonon_cross_section_at_300_K_cm²": {"HSE06": "under 1e-24", "DD-r²SCAN": "under 1e-24", "HISS": "under 1e-24", "r²SCAN": "under 1e-24"}, "in_HSE06": {"coupling_eV_per_u½Å": 0.015, "coupling_taken_at": "N_O–N_O(+1)", "Sommerfeld_factor_at_300_K": 20.0}}, "hole_capture": {"reaction": "N_O–N_O(+1) + h⁺ → N_O–N_O(+2)", "centre": "repulsive", "energy_released_eV": {"HSE06": 2.11, "DD-r²SCAN": 3.21, "HISS": 2.73, "r²SCAN": 1.33}, "barrier_on_the_curves_eV": {"HSE06": 0.04, "r²SCAN": 0.0}, "Marcus's_barrier_eV": {"HSE06": 0.04, "DD-r²SCAN": 0.29, "HISS": 0.13, "r²SCAN": 0.01}, "emitted_light_eV": {"HSE06": 0.5, "DD-r²SCAN": 1.44, "HISS": 0.96}, "its_width_at_0_K_eV": {"DD-r²SCAN": 0.83}, "absorbed_light_that_frees_the_carrier_eV": {"HSE06": 3.77, "DD-r²SCAN": 4.99, "HISS": 4.51, "r²SCAN": 2.94}, "doubts_on_the_cross_section": "With the coupling at N_O–N_O(+1) instead, HSE06 gives 1.8e-19 cm².", "direct_multiphonon_cross_section_at_300_K_cm²": {"HSE06": 1.2e-17, "DD-r²SCAN": 7.8e-20, "HISS": 1.9e-18, "r²SCAN": 2.4e-17}, "its_range_among_the_hybrids_in_decades": 2.2, "in_HSE06": {"coupling_eV_per_u½Å": 0.061, "coupling_taken_at": "N_O–N_O(+2)", "Sommerfeld_factor_at_300_K": 0.0013, "coefficient_at_300_K_cm³_per_s": 9.4e-11, "cross_section_cm²": {"150 K": 1.5e-18, "450 K": 3.2e-17}, "its_activation_energy_near_300_K_eV": 0.07}}, "agreement_between_methods": {"the_level_lies": {"in the gap's lower half": "HSE06, DD-r²SCAN, HISS and r²SCAN"}, "the_lower_barrier_on_the_curves_is": {"the hole's": "HSE06, DD-r²SCAN, HISS and r²SCAN"}, "the_electron's_capture_is": {"inverted": "HSE06, DD-r²SCAN, HISS and r²SCAN"}, "the_hole's_capture_is": {"inverted": "HSE06, DD-r²SCAN and HISS", "not inverted": "r²SCAN"}, "range_of_λ_among_the_hybrids_as_percent_of_its_mean": 8}, "atoms_in_HSE06": {"orbital_that_takes_the_carrier": "By Löwdin's projections at x = 0.5 and one k-point, which can make like atoms differ, it has 45% on N1 (mostly p) and 28% on N2 (mostly p), and 0% on the half of the atoms that is furthest from the defect.", "bonds_and_near_distances_that_change_most_Å_from_+2_to_+1": ["Al5–N1 2.248 → 2.013", "N1–N2 1.278 → 1.417", "Al1–O1 2.079 → 2.217", "Al1–N1 1.940 → 1.857", "Al2–N2 2.008 → 1.933", "Al4–N2 2.118 → 2.043"], "columns": "atom | place at x = 0, in Å from the defect's middle | move to x = 1, in Å | moments at x = 0 and 1, in μB | Bader charges likewise", "nearest_atoms": ["N1 | 0.19 0.34 0.51 | 0.13 0.08 0.03 | 0.72 0.24 | -0.89 -1.36", "N2 | -0.19 -0.34 -0.51 | 0.01 -0.01 -0.04 | 0.71 0.47 | -0.90 -1.18", "Al1 | 1.60 -0.98 0.32 | -0.07 -0.01 0.08 | 0.08 0.04 | 2.57 2.56", "Al2 | -1.07 0.77 -1.94 | 0.04 -0.02 0.04 | 0.06 0.02 | 2.58 2.57", "Al3 | -1.14 0.58 2.05 | 0.09 -0.01 -0.07 | 0.05 0.04 | 2.58 2.57", "Al4 | -1.08 -2.21 -0.04 | 0.05 0.07 -0.02 | 0.05 0.02 | 2.58 2.57", "Al5 | 1.43 2.03 -0.29 | -0.07 -0.09 0.02 | 0.04 0.01 | 2.58 2.58", "O1 | 2.16 0.48 -1.06 | 0.03 0.02 -0.05 | 0.03 0.02 | -1.71 -1.71"]}, "curves_in_HSE06": {"columns": "x | Q in u½Å | the cell's energy in eV above its own minimum, of N_O–N_O(+2) | of N_O–N_O(+1). Brackets mark a point that the curve leaves out, as one charge's electrons are changing their state there or before it, and a dash one that wasn't obtained.", "points": ["-1.30 | -2.04 | 2.616 | –", "-0.97 | -1.52 | 1.414 | –", "-0.65 | -1.02 | 0.613 | –", "-0.33 | -0.52 | 0.151 | (2.205)", "0.00 | 0.00 | 0.000 | 1.257", "0.25 | 0.39 | 0.083 | 0.704", "0.50 | 0.78 | 0.322 | 0.312", "0.75 | 1.18 | 0.705 | 0.078", "1.00 | 1.57 | 1.220 | 0.000", "1.34 | 2.10 | 2.087 | 0.140", "1.69 | 2.66 | (3.091) | 0.603", "2.05 | 3.22 | – | 1.408", "2.42 | 3.80 | – | 2.613"]}, "host_crystal": {"primitive_cell_Å": ["-4.7596 0.0000 0.0000", "2.3798 -4.1219 0.0000", "-2.3798 1.3740 4.3321"], "supercell_matrix": [[-2, -3, -1], [0, 2, -1], [3, 0, -1]], "nearest_image_Å": 12.7, "means_over_directions_in_r²SCAN": {"optical_permittivity": 3.1, "static_permittivity": 10.1, "mean_longitudinal_optical_phonon_meV": 108}, "masses_of_one_band_and_valley_in_HSE06": {"electron": {"density_of_states": 0.38, "harmonic_mean": 0.38}, "hole": {"density_of_states": 2.1, "harmonic_mean": 0.9}}}, "run_times": ["HSE06 relaxation and search for lower electronic states in our DFT code, 3 runs (190 atoms): 22 to 34 s each on one H100.", "HSE06 in our DFT code: both charges' relaxations, the points of both curves, and the searches for lower electronic states (190 atoms): 171 s on one H100.", "HSE06 relaxation of the perfect supercell, and band edges in the primitive cell, in our DFT code (190 atoms): 22 s on one H200.", "HSE06 electron–phonon couplings with the band edges in our DFT code (190 atoms): 141 s on one H100.", "DD-r²SCAN in our DFT code: both charges' relaxations, the points of both curves, and the searches for lower electronic states (190 atoms): 267 s on one H100.", "DD-r²SCAN relaxation of the perfect supercell, and band edges in the primitive cell, in our DFT code (190 atoms): 14 s on one H200.", "HISS in our DFT code: both charges' relaxations, the points of both curves, and the searches for lower electronic states (190 atoms): 229 s on one H100.", "HISS relaxation of the perfect supercell, and band edges in the primitive cell, in our DFT code (190 atoms): 28 s on one H200.", "r²SCAN in our DFT code: both charges' relaxations, the points of both curves, and the searches for lower electronic states (190 atoms): 721 s on 32 vCPUs (Intel Xeon 6975P-C).", "r²SCAN relaxation of the perfect supercell, and band edges in the primitive cell, in our DFT code (190 atoms): 12 s on 32 vCPUs (AMD EPYC)."]}